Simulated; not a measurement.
{"molecule": "YCp3", "what": "The cross section and rate for the ionisation of tris(cyclopentadienyl)yttrium by electrons, with its polarisability, in the gas", "formula": "C15H15Y", "ligands": {"Cp": "cyclopentadienyl"}, "about": "Each species is calculated as one molecule in vacuum, in its lowest form found. Molecules are chosen to fill series, and some have never been made.", "series": ["The ions of MCp3, in the gas", "The ions of YCp2X, in the gas", "The ions of YX3, in the gas", "The ions of YCpₙ, in the gas", "The ions of YCp₃₋ₙHₙ, in the gas", "The ions of YCp₃₋ₙ(SiH3)ₙ, in the gas", "The ions of YCp₃₋ₙBrₙ, in the gas", "The ions of YCp₃₋ₙ(SH)ₙ, in the gas"], "method": {"structure": "The lowest form found of the neutral, a singlet, from starts that the learned potential OrbMol-v2 proposed. It was relaxed in ωB97X-D3(BJ), in PySCF.", "cross_section": "The binary-encounter-Bethe (BEB) model of Kim and Rudd (Phys. Rev. A 50, 3954), a formula with no fitted constant, on the binding and kinetic energies of Hartree–Fock orbitals from PySCF 2.15.1. Those are in def2-TZVP. The level with the largest share (100%) of the orbital that ωB97X-D3(BJ)'s ion lacks is moved to ωB97M-V's vertical ionisation energy, as is any that lies above that, and the others keep Hartree–Fock's energies, which are often too deep. The rates depend strongly on those levels, so they're rougher than the peak. It's the total over all the ions that a collision gives, but leaves out excitation followed by autoionisation. Orbitals of like energies are listed together. Atoms beyond Ne have that basis uncontracted, and SBKJC core potentials, after Huo and Kim (Chem. Phys. Lett. 319, 576). Ionisation from those cores is left out.", "on_G₀W₀'s_levels": "The same sum, on ωB97X-D3(BJ)'s orbitals in that basis, with their binding energies from PySCF's G₀W₀ (density-fitted, by analytic continuation), and with no level moved. Each estimates a band of the photoelectron spectrum, without spin–orbit coupling, though beyond about 20 eV a real band often breaks up into satellites. Levels that DFT puts deeper than 40 eV only keep DFT's energies, and are marked so. A level's make-up is Löwdin's, in the free atoms' orbitals.", "dipole_and_polarisability": "ωB97M-V without its VV10 term, in PySCF, with all electrons in x2c-TZVPPall and diffuse functions. The polarisability is the electronic part alone, from the dipole in small static fields."}, "checks_against_measurements": ["On 1 measured peak cross section of a transition metal's compound, BEB on Hartree–Fock's levels is off by 0.30 Å² (2.0%), but that is too few to judge. BEB on G₀W₀'s levels is off by 9.7%.", "The rates, and the cross sections away from the peak, aren't checked.", "On 23 measured first photoelectron bands of transition metals' compounds (mostly closed shells), G₀W₀ is off by a mean of 0.25 eV (2.6%) and at most 0.7 eV, which passes the limit of 5% that was set beforehand. Their deeper levels aren't checked.", "On 16 measured polarisabilities (of hydrides, halides, three metallocenes and OsO4), ωB97M-V is off by a mean of 0.31 Å³ (3.6%), which passes the limit of 6% that was set beforehand, as do its trends. It had no case like this one, so this counts as unchecked."], "vertical_ionisation_energy_eV": {"ωB97M-V": 7.3, "PBE0-D3(BJ)": 6.92, "r²SCAN-D4": 6.78, "B2GP-PLYP-D3(BJ)": 7.02}, "Hartree–Fock_orbitals_[binding_eV,kinetic_eV,electrons]": [[7.2, 32.7, 2, "moved to the ionisation energy"], [8.8, 28.1, 6], [9.3, 27.8, 4], [13.7, 27.2, 4], [14.1, 36.7, 10], [14.4, 35.5, 4], [14.9, 34.0, 10], [15.0, 23.2, 2], [18.9, 26.5, 4], [19.3, 25.4, 2], [19.9, 35.5, 10], [20.2, 33.7, 2], [25.9, 41.1, 12], [31.3, 39.4, 6], [35.2, 34.8, 6], [60.1, 24.3, 2], [305.4, 435.9, 30]], "BEB_cross_section_Å²": {"8 eV": 0.193, "10 eV": 1.74, "12 eV": 4.12, "15 eV": 7.56, "20 eV": 14.9, "30 eV": 25.8, "50 eV": 34.9, "70 eV": 36.7, "100 eV": 35.5, "200 eV": 28.0, "500 eV": 16.3, "1000 eV": 9.89}, "its_peak": {"eV": 72, "Å²": 36.7}, "BEB_rate_coefficient_for_Maxwellian_electrons_m³_per_s": {"kT = 2 eV": {"value": 2.1e-15, "with_the_methods'_highest_and_lowest_ionisation_energies": [2.1e-15, 2.4e-15]}, "kT = 3 eV": {"value": 1.2e-14, "with_the_methods'_highest_and_lowest_ionisation_energies": [1.2e-14, 1.3e-14]}, "kT = 5 eV": {"value": 6.2e-14, "with_the_methods'_highest_and_lowest_ionisation_energies": [6.2e-14, 6.5e-14]}, "kT = 10 eV": {"value": 2.8e-13, "with_the_methods'_highest_and_lowest_ionisation_energies": [2.8e-13, 2.8e-13]}}, "on_G₀W₀'s_levels": {"G₀W₀_levels_[binding_eV,kinetic_eV,electrons,make-up]": [[7.3, 34.8, 2, "99% C 2p"], [8.6, 29.8, 6, "88% C 2p"], [9.0, 29.5, 4, "86% C 2p"], [12.6, 32.9, 8, "84% C 2p"], [12.7, 37.5, 6, "78% C 2p"], [13.1, 36.3, 4, "75% C 2p, 22% H 1s"], [13.4, 24.1, 2, "88% C 2p"], [13.5, 34.6, 10, "71% C 2p, 26% H 1s"], [17.0, 27.4, 4, "56% C 2p, 30% H 1s"], [17.4, 26.4, 2, "57% C 2p, 28% H 1s"], [17.7, 36.2, 10, "49% C 2p, 25% C 2s"], [17.9, 33.6, 2, "51% C 2p, 23% H 1s"], [22.1, 41.8, 12, "54% C 2s, 29% C 2p"], [26.4, 39.8, 6, "61% C 2s, 22% C 2p"], [31.5, 35.0, 6, "92% Y 4p"], [53.3, 24.5, 2, "95% Y 4s", "DFT's"], [279.4, 435.4, 30, "99% C 1s", "DFT's"]], "BEB_cross_section_Å²": {"8 eV": 0.199, "10 eV": 1.97, "12 eV": 4.37, "15 eV": 9.34, "20 eV": 18.1, "30 eV": 30.6, "50 eV": 40.3, "70 eV": 41.9, "100 eV": 40.3, "200 eV": 31.4, "500 eV": 18.2, "1000 eV": 11.0}, "its_peak": {"eV": 70, "Å²": 41.9}, "BEB_rate_coefficient_for_Maxwellian_electrons_m³_per_s": {"kT = 2 eV": 2.4e-15, "kT = 3 eV": 1.4e-14, "kT = 5 eV": 7.3e-14, "kT = 10 eV": 3.3e-13}, "agreement": "Its first level, at 7.25 eV, is 1% below ωB97M-V's vertical ionisation energy. Its peak is 14% above that on Hartree–Fock's levels, and its rate at kT = 3 eV is 16% above theirs."}, "in_ωB97M-V": {"dipole_moment_D": 0.0, "mean_polarisability_Å³": 27.9}, "atoms_in_ωB97X-D3(BJ)_Å": "Y 0.000 0.000 0.000; C 0.048 1.514 2.184; C -0.812 2.213 1.307; C -0.052 2.650 0.198; C 1.299 2.266 0.416; C 1.361 1.565 1.641; H -0.235 1.065 3.138; H -1.881 2.366 1.449; H -0.426 3.231 -0.647; H 2.138 2.481 -0.246; H 2.256 1.139 2.095; C -2.124 -0.520 -1.510; C -2.576 0.352 -0.482; C -2.515 -0.349 0.742; C -2.024 -1.656 0.475; C -1.818 -1.766 -0.919; H -2.075 -0.285 -2.575; H -2.917 1.378 -0.621; H -2.798 0.038 1.721; H -1.885 -2.452 1.210; H -1.464 -2.652 -1.444; C 1.245 -2.267 -0.548; C 2.127 -1.563 0.317; C 2.630 -0.447 -0.391; C 2.025 -0.425 -1.668; C 1.182 -1.566 -1.772; H 0.719 -3.191 -0.306; H 2.409 -1.861 1.328; H 3.340 0.284 -0.009; H 2.214 0.307 -2.456; H 0.599 -1.849 -2.648", "run_times": ["ωB97X-D3(BJ) relaxations of a neutral species, with its vibrations, and its single points in four functionals and with spin–orbit coupling, and its ions at that structure, its Hartree–Fock orbitals and its dipole in small fields, in PySCF (31 atoms): 1,771 s on 32 vCPUs (AMD EPYC).", "ωB97X-D3(BJ) single points of a neutral and its cation, with the neutral's Hartree–Fock orbitals and G0W0 levels, in PySCF (31 atoms): 884 s on 32 vCPUs (Intel Xeon)."]}